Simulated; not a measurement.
{"formula": "Sr8Mg3FeMo4O24", "space_group": "C2/m", "property": "relaxed structure and formation energy", "method": {"name": "r²SCAN+U (U = 2.5 eV on Fe and 2.7 eV on Mo)", "program": "dft", "known_error": "On oxides and halides with a U in our tests, it missed measured formation enthalpies by 0.03 eV per atom and volumes by 1% on average. Its competing phases and elements may have used any of our builds. Put on one zero, their energies agreed within 0.13 meV per atom in nine of ten, but about one magnetic run in fifty ended in another state."}, "notes": ["A learned potential took the relaxation's first steps, and DFT finished it. No distortion of lower symmetry was looked for, except any that an order of spins or orbitals brings, so the crystal may be unstable against one.", "The hull is built from a list of measured and predicted phases of these elements, in the same method. Most of those were relaxed by a learned potential and then loosely by DFT, which in a few left the potential's cell as it was.", "The energies of the metals with a U, and of O₂, F₂ and Cl₂, each have a shift that is fitted to measured formation enthalpies.", "A label such as Sr1 counts that element's sites, in the structure's order.", "The crystal's structure is within 0.1 Å of space group I4/m.", "Our list of phases has no other structure of this formula, so none was compared.", "The relaxed crystal is itself among the listed phases, one from the Materials Project.", "In our tests on oxides, the gap in r²SCAN with a U missed measured ones by 0.5 eV on average, and was about as often too wide as too narrow.", "r²SCAN+U can choose the wrong magnetic order, or give one to a crystal that really has none.", "With a U, an order of the d orbitals can distort a crystal far more than it really does."], "caution": "Some of these results are doubtful; see the notes after them.", "structure": {"cell": {"a": 11.112, "b": 15.984, "c": 7.847, "beta": 134.85}, "sites": [["Sr", "8j", 0.2486, 0.126, 0.4982], ["Sr", "8j", 0.2488, 0.1258, 0.9978], ["Mg", "2a", 0, 0, 0], ["Mg", "4h", 0, 0.2503, 0.5], ["Fe", "2b", 0, 0.5, 0], ["Mo", "2c", 0, 0, 0.5], ["Mo", "2d", 0, 0.5, 0.5], ["Mo", "4g", 0, 0.2496, 0], ["O", "4g", 0, 0.1291, 0], ["O", "4g", 0, 0.369, 0], ["O", "4h", 0, 0.121, 0.5], ["O", "4h", 0, 0.3803, 0.5], ["O", "4i", 0.0404, 0, 0.7808], ["O", "4i", 0.2387, 0, 0.6967], ["O", "4i", 0.2605, 0, 0.2998], ["O", "4i", 0.46, 0, 0.2182], ["O", "8j", 0.0344, 0.2501, 0.2753], ["O", "8j", 0.2412, 0.2486, 0.2066]], "relaxed_in": "r²SCAN+U (U = 2.5 eV on Fe and 2.7 eV on Mo)", "before_relaxation": {"source": "a calculated one from the Materials Project", "space_group": "I4/m", "cell": {"a": 7.954, "c": 16.178}, "sites": [["Sr", "16i", 0.249, 0.2494, 0.3748], ["Mg", "2a", 0, 0, 0], ["Mg", "4d", 0, 0.5, 0.25], ["Fe", "2b", 0, 0, 0.5], ["Mo", "4c", 0, 0.5, 0], ["Mo", "4e", 0, 0, 0.2489], ["O", "4e", 0, 0, 0.1295], ["O", "4e", 0, 0, 0.3725], ["O", "8g", 0, 0.5, 0.122], ["O", "8h", 0.0329, 0.2587, 0], ["O", "8h", 0.2492, 0.5351, 0], ["O", "16i", 0.0353, 0.7593, 0.2506]]}}, "values": {"formation_energy_eV_per_atom": -2.79, "energy_above_hull_meV_per_atom": 3, "band_gap_eV": 0.81, "density_g_per_cm3": 5.37, "volume_Å3_per_atom": 12.35, "magnetic_order": "antiferromagnetic", "kind_of_order_is_decided_in_this_method": true, "net_moment_μB_per_formula_unit": 0.0, "dimensions_of_bonding": 3, "is_polar": false, "nearest_neighbours_Å": {"Mo–O": 1.91, "Fe–O": 2.05, "Mg–O": 2.05, "Sr–O": 2.59}, "neighbours": {"Sr1 and Sr2": "12 O at 2.59 to 3.05 Å [SrO₁₂ cuboctahedron]", "Mg1 and Mg2": "6 O at 2.05 to 2.08 Å [MgO₆ octahedron]", "Fe": "6 O (2 at 2.05 and 4 at 2.09 Å) [FeO₆ octahedron]", "Mo1, Mo2 and Mo3": "6 O at 1.91 to 1.93 Å [MoO₆ octahedron]", "O1, O3 and O4": "1 Mo at 1.91 to 1.93 Å, 1 Mg at 2.06 to 2.08 Å and 4 Sr at 2.77 to 2.80 Å", "O2": "1 Mo at 1.91 Å, 1 Fe at 2.09 Å (Mo–O–Fe 180°) and 4 Sr (2 at 2.78 and 2 at 2.79 Å)", "O5, O7, O9 and O10": "1 Mo at 1.91 to 1.92 Å, 1 Mg at 2.05 to 2.08 Å and 4 Sr (2 at 2.60 to 2.62 and 2 at 2.97 to 3.04 Å)", "O6 and O8": "1 Mo at 1.91 to 1.92 Å, 1 Fe at 2.05 to 2.09 Å (Mo–O–Fe 161 to 162°) and 4 Sr (2 at 2.59 to 2.61 and 2 at 3.04 to 3.05 Å)"}, "shortest_distances_of_other_pairs_Å": {"Sr–Mo": 3.4, "Sr–Mg": 3.41, "Sr–Fe": 3.43, "Sr–Sr": 3.92, "Mg–Mo": 3.92, "Fe–Mo": 3.92}, "lowest_mixture_of_other_formulas": [{"formula": "Sr2MgMoO6", "space_group": "I4/m", "share_of_atoms": 0.75, "formation_energy_eV_per_atom": -2.872, "structure_is_from": "the Materials Project"}, {"formula": "Sr2FeMoO6", "space_group": "P2_1/c", "share_of_atoms": 0.25, "formation_energy_eV_per_atom": -2.558, "structure_is_from": "our own calculations"}], "energy_above_that_mixture_meV_per_atom": 3}, "notes_on_the_results": {"notes": ["The crystal's relaxation began in space group I4/m with 40 atoms in the primitive cell, and didn't keep that symmetry.", "Through its 12 O, each Sr shares faces with 6 Sr, 3 Mg, 1 Fe and 4 Mo, and corners with 12 Sr. Through its 6 O, each Mg shares faces with 8 Sr, and corners with 6 Mo. Through its 6 O, Fe shares faces with 8 Sr, and corners with 6 Mo. Through their 6 O, Mo1 and Mo2 each share faces with 8 Sr, and corners with 4 Mg and 2 Fe. Through its 6 O, Mo3 shares faces with 8 Sr, and corners with 5 Mg and 1 Fe.", "The formation energy is relative to fcc Sr (ferromagnetic in r²SCAN, unlike the real metal; the moments lower that metal by about 8 meV per Sr atom), hcp Mg, Fe's fitted energy, Mo's fitted energy and O₂'s fitted energy.", "Occupations of the d shells' natural orbitals, out of 1 for each spin, with U = 2.5 eV on Fe and 2.7 eV on Mo: Fe, majority 1.00, 0.99 × 3, 0.98 and minority 0.85, 0.15, 0.11, 0.05 × 2; Mo2, 0.42 × 2, 0.38 × 3 in both spins; Mo1, 0.42, 0.41, 0.40, 0.37 × 2 in both spins; Mo3, majority 0.42 × 2, 0.41, 0.38, 0.37 and minority 0.42 × 2, 0.38, 0.37 × 2.", "The electrons with a U may settle in several states, and this is the lowest that a search found in this cell. The orbitals with a U have less symmetry than the starting structure, and the atoms were free to follow.", "Whether the band gap is direct is left open, since the calculated cell, of 80 atoms, is nearly 8 copies of a smaller one, whose bands it folds together."]}, "run_times": {"relaxation_and_ground_state": ["The learned potential PET-OMat, first guess at the structure, which DFT may not use (40 atoms): 13 s on 4 vCPUs (AMD EPYC).", "r²SCAN+U single point (40 atoms, 16 k-points, spin-polarised): 47 s on 4 vCPUs (AMD EPYC 9R45).", "r²SCAN+U search for the lowest filling of the orbitals (40 atoms, 9 k-points, spin-polarised, light settings): 4.6 min on 16 vCPUs (AMD EPYC).", "r²SCAN+U search for the lowest filling of the orbitals (40 atoms, 6 k-points, spin-polarised, light settings): 12 min on 4 vCPUs (Intel Xeon Platinum 8488C).", "r²SCAN+U search for the lowest filling of the orbitals (80 atoms, 3 k-points, spin-polarised, light settings): 22 s on one H100 GPU.", "r²SCAN+U single point, 8 runs: from 29 s (40 atoms, 36 k-points, light settings) to 4.7 min (40 atoms, 16 k-points, spin-polarised) on 4 vCPUs, summing to 21 min.", "r²SCAN+U single point, 6 runs (spin-polarised): from 42 s (80 atoms, 8 k-points, light settings) to 2.2 min (80 atoms, 45 k-points) on 16 vCPUs, summing to 7.3 min.", "r²SCAN+U single point, 5 runs (spin-polarised, light settings): from 5 s (40 atoms, 48 k-points) to 7 s (80 atoms, 24 k-points) on one H100 GPU, summing to 27 s.", "r²SCAN+U relaxation, 4 runs (40 atoms, spin-polarised): from 7 s (90 k-points, 2 steps) to 13 s (36 k-points, 14 steps) on one H100 GPU, summing to 36 s.", "r²SCAN+U relaxation (40 atoms, 36 k-points, spin-polarised, 2 steps): 42 s on 16 vCPUs (AMD EPYC).", "r²SCAN+U single point with band energies (80 atoms, 45 k-points, bands at 46 k-points, spin-polarised): 10 s on one H100 GPU.", "r²SCAN+U single point with band energies (80 atoms, 45 k-points, bands at 21 k-points, spin-polarised): 3.8 min on 16 vCPUs (Intel Xeon).", "Together these used 6.7 vCPU-hours and 95 s of an H100."]}}